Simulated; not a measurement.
{"material": "amorphous Hf₆₁Zr₃₂Y₇ oxide", "nominal_atomic_percent": {"Hf": 20.57, "O": 66.27, "Y": 2.36, "Zr": 10.79}, "how_its_cells_were_made": "The learned potential PET-MAD-S 1.6 cooled 6 melts of about 100 atoms (starting temperature 4400 to 4500 K) at 96 to 290 K/ps, with its pressure corrected to DFT's, to 45% of their starting temperature, and then to 300 K in a few ps. VASP, in r²SCAN+rVV10 without spin, then relaxed each glass's atoms and volume at 0 K. Springs kept the hot anions from pairing. So fast a quench leaves more disorder than a real glass has, and the composition may really crystallise or unmix.", "cell": "Number 3 of 6. One cell's values scatter about the glass's.", "atoms_in_the_cell": {"Hf": 20, "O": 65, "Y": 2, "Zr": 11}, "structure": {"method": "A learned potential's quench, last relaxed in r²SCAN+rVV10 by our DFT code.", "cubic_cell_side_angstrom": 10.746, "positions_angstrom": {"Hf": [[5.9, 1.44, 7.98], [3.67, 7.06, 1.82], [0.26, 1.66, 4.1], [8.17, 7.27, 2.92], [6.1, 4.63, 3.21], [3.79, 1.84, 5.49], [5.09, 7.39, 5.13], [8.81, 0.11, 8.45], [2.45, 10.14, 0.53], [8.27, 0.19, 2.44], [2.39, 6.54, 6.76], [7.98, 2.85, 5.17], [1.18, 0.66, 8.72], [9.86, 6.37, 6.23], [7.47, 10.36, 5.38], [6.13, 8.91, 10.68], [0.76, 2.69, 1.01], [5.69, 4.73, 6.98], [3.41, 3.68, 9.2], [0.59, 8.95, 2.95]], "O": [[7.71, 3.31, 3.25], [7.21, 6.8, 9.34], [3.36, 8.2, 6.03], [1.93, 7.34, 2.82], [7.72, 4.07, 10.33], [1.83, 2.18, 5.47], [6.4, 6.56, 3.78], [6.43, 6.57, 6.66], [8.73, 1.04, 4.25], [0.2, 7.89, 4.73], [10.05, 3.19, 10.49], [5.41, 7.02, 0.69], [9.16, 5.99, 4.37], [6.42, 0.13, 3.7], [10.08, 7.37, 2.15], [2.11, 2.42, 8.35], [4.18, 1.17, 1.51], [6.52, 4.29, 5.17], [2.87, 10.39, 9.3], [2.64, 6.16, 0.34], [10.22, 6.86, 9.99], [4.16, 9.12, 0.9], [9.35, 10.65, 6.49], [6.71, 1.49, 5.95], [1.0, 5.43, 5.62], [4.12, 5.26, 2.65], [8.88, 8.08, 6.73], [3.77, 0.23, 4.44], [9.89, 9.92, 1.69], [0.57, 7.45, 7.23], [4.55, 2.97, 3.96], [10.03, 3.02, 5.26], [6.07, 8.92, 5.86], [7.73, 1.63, 9.15], [1.61, 10.24, 7.09], [7.8, 8.14, 1.09], [4.47, 3.07, 7.1], [1.78, 2.65, 2.84], [9.71, 4.78, 7.5], [5.57, 3.54, 1.32], [1.19, 8.62, 0.26], [7.25, 3.48, 7.47], [2.61, 3.44, 0.32], [2.17, 10.1, 2.47], [0.38, 10.44, 4.42], [8.27, 9.08, 3.81], [2.08, 5.11, 8.28], [4.97, 5.06, 8.96], [7.52, 5.42, 1.78], [10.12, 1.8, 2.26], [7.08, 10.34, 7.5], [6.46, 10.36, 1.35], [5.69, 0.11, 9.71], [4.99, 2.47, 9.56], [2.76, 7.7, 8.47], [4.37, 0.5, 7.05], [7.83, 1.72, 1.16], [10.45, 10.01, 9.21], [4.52, 8.28, 3.38], [10.5, 4.38, 1.94], [8.02, 9.26, 9.58], [1.23, 0.99, 0.04], [4.09, 5.69, 5.93], [10.2, 1.86, 8.12], [5.28, 8.58, 8.72]], "Y": [[0.8, 3.52, 6.9], [0.46, 5.81, 3.37]], "Zr": [[9.62, 8.51, 0.1], [4.67, 10.26, 2.88], [7.06, 8.14, 7.76], [1.45, 6.89, 9.75], [0.08, 9.3, 6.2], [3.68, 3.14, 2.16], [5.95, 1.5, 0.39], [8.66, 3.65, 1.42], [6.32, 5.54, 10.48], [3.7, 9.42, 7.7], [8.86, 3.39, 8.82]]}}, "density": {"method": "The volume that VASP's r²SCAN+rVV10 gave after the learned potential's quench.", "known_error": "It was 4% from the measured density (root mean square) in 45 oxide glasses and dense films.", "g_per_cm3": 7.75}, "thermal_conductivity": {"method": "Calculated by the harmonic theory of Allen and Feldman, in r²SCAN+rVV10 without spin, by our plane-wave PAW DFT code. That relaxed the cell's atoms again at its volume, to 0.003 eV/Å, and found its force constants by perturbation theory, at 500 eV and Γ. They were interpolated to 4×4×4 wavevectors, with the long-ranged forces of the Born charges. A mode's diffusivity sums its couplings to the others by the heat flux, and we gave that sum's delta function a Gaussian's standard deviation of 1.1 meV, which is four spacings of the lower half of the modes. The modes have Bose–Einstein statistics, and the structure is frozen at every temperature. Anharmonicity, the long free paths of sound waves, any electrons' heat and a film's interfaces are left out.", "known_error": "It usually reads low, and it failed its check on films. For about 55 bulk oxide glasses at room temperature, it gave a median 0.8 of the measured value, and 0.65 to 1.1 for eight in ten. About a quarter of those were measured as diffusivities, which we multiplied by our own heat capacities. For 19 oxide and nitride films the median was 0.8 too, but that range was 0.5 to 1.6, and it predicted the changes between one laboratory's films no better than assuming none. In–Zn and In–Ga–Zn oxides read 0.45 to 0.75, and no oxide of Hf or Zr could be checked. Other temperatures are nearly unchecked, and the cold values can be much lower still, as Si₃N₄'s was at 100 K.", "at_300_k_w_per_m_k": 0.848, "along_x_y_and_z_at_300_k_w_per_m_k": [0.873, 0.805, 0.866], "by_temperature_w_per_m_k": {"100 K": 0.412, "150 K": 0.576, "200 K": 0.698, "250 K": 0.786, "300 K": 0.848, "400 K": 0.926, "500 K": 0.969, "600 K": 0.994}}, "dielectric_response": {"method": "Perturbation theory in r²SCAN+rVV10 by our DFT code, on a shifted 2×2×2 mesh, with the ions' part from the harmonic modes at Γ. One soft mode can dominate that part in a cell.", "known_error": "These weren't themselves checked against measurements. In 356 oxide cells both constants were a median 2% above those of a method in VASP, whose static constant erred by about 25% against measured oxides. That one was 1.6 to 1.8 times too high for five of nine films with much La or Zr, and only 0.4 to 0.6 of the four highest measured constants, those of Nb₂O₅, SrTa₂O₆, LaLuO₃ and a bismuth borate.", "electronic_dielectric_constant": 4.39, "static_dielectric_constant": 21.6, "mean_born_charges_e": {"Hf": 5.04, "O": -2.54, "Y": 3.92, "Zr": 5.11}}, "notes_on_the_results": {"remarks": ["1 of the 6 melts showed Bragg peaks at first, and ended amorphous only when cooled again, faster."]}, "run_times": ["r²SCAN+rVV10 relaxation, perturbation theory with a field and Allen–Feldman sums in our DFT code (98 atoms): 720 s on 16 vCPUs (AMD EPYC)."]}